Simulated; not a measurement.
{"formula": "FrBrF4", "space_group": "Immm", "property": "spin–orbit splittings at the band edges", "method": {"name": "r²SCAN with spin–orbit coupling", "program": "dft", "known_error": "In our tests on 11 semiconductors with no atom heavier than tellurium, r²SCAN's split-off energies were typically 5% under the measured ones (in Carrier and Wei, arXiv:cond-mat/0403409), while its gaps are usually too narrow, and its spin splittings have had only one test against measurement (Sakano et al., arXiv:1205.3005)."}, "notes": ["The bands, and so the gap, were made self-consistent with spin–orbit coupling, with no atom moved.", "The crystal has an inversion, which with time reversal keeps every level twofold, so no band's spins are split.", "Coordinates of k are in the reciprocal axes of the conventional cell.", "The remaining notes are on the crystal's structure and ground state.", "Nearly all the compounds of Fr from which the hull is built are copies of like elements' compounds, so a missing competing phase is likelier than usual.", "The gap of a halide in r²SCAN is typically 25 to 35% too narrow, by our tests."], "structure": {"cell": {"a": 5.644, "b": 7.032, "c": 12.489}, "sites": [["Fr", "4i", 0, 0, 0.2171], ["Br", "2b", 0, 0.5, 0.5], ["Br", "2d", 0.5, 0, 0.5], ["F", "4g", 0, 0.2288, 0], ["F", "4j", 0.5, 0, 0.3459], ["F", "8l", 0, 0.3108, 0.3898]], "relaxed_in": "r²SCAN", "starting_structure": "a guess, made by putting other elements into another crystal's structure, with its cell estimated from like compounds, by learned potentials and a fit to DFT's volumes"}, "values": {"r²SCAN_gap_without_the_coupling_eV": 3.85, "r²SCAN_gap_with_the_coupling_eV": 3.82, "valence_top_at": "zone-boundary point k = (0, 0, 1)", "conduction_bottom_at": "zone-boundary point k = (0, 0, 1)", "valence_spin_splitting_meV": 0, "valence_spin_splitting_coefficient_α_eV_Å": 0, "conduction_spin_splitting_meV": 0, "conduction_spin_splitting_coefficient_α_eV_Å": 0}, "ground_state": {"method": "r²SCAN", "program": "dft", "energy_above_hull_meV_per_atom": 0, "magnetic_order": "none"}, "notes_on_the_results": {"notes": ["Without the coupling, neither edge is a threefold level that lies clear of the other bands, so no split-off energy is given."]}, "run_times": {"this_property": ["r²SCAN+SOC single point with band energies (12 atoms, 48 k-points, with a search for the band edges over many further k-points): 1.8 min on 16 vCPUs (Intel Xeon)."]}}